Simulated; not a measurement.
{"formula": "CuGa2AsTe2", "space_group": "I-4m2", "property": "point defect", "of": {"defect": "C on As's site"}, "method": {"name": "HSE06 supercell at one k-point, with the atoms held where r²SCAN+rVV10 left them after a search in PBEsol, and corrected for its size", "program": "VASP 6.6.1, with our DFT code for the band gap and the permittivities, and pydefect 0.10.1 for the correction", "known_error": "Only two deep acceptors' levels were checked, which were 0.06 and 0.13 eV deeper than measured."}, "notes": ["Charges from +1 to −1 were calculated, in a supercell of 54 atoms whose images lie 12.4 Å apart. There, at one mean-value k-point, away from Γ, VASP relaxed eight defect structures with PBEsol, and then, with r²SCAN+rVV10, the best at each charge that the defect held. A relaxation stops, often at its first step in the second functional, once it is predicted to gain under 4 meV more in the first or 8 meV in the second, and that gain is counted. One that runs out of steps may have up to 50 meV left. The size correction (after Kumagai and Oba) uses a static permittivity of 12.3 to 12.5 by axis, from our DFT code's perturbation theory with r²SCAN. That functional gives this crystal a direct gap of only 0.42 eV, so the permittivity is a rough one, from a coarse k-mesh that avoids the points of high symmetry.", "Only the nearest neighbours are listed, so longer bonds may be left out.", "A shallow level's depth isn't the hybrid's own, since the model takes its mass and permittivity from the study in r²SCAN.", "The remaining notes are on the crystal's structure and ground state.", "The ground state's two gaps alone don't show whether spin–orbit coupling has inverted the bands.", "r²SCAN+rVV10 puts Cu's and Ag's filled d levels too high, so such a compound's gap is typically 0.6 to 1.1 eV too narrow, and can close.", "With spin–orbit coupling a gap in r²SCAN+rVV10 is usually too narrow, unless the bands are inverted, so it needn't be nearer the real one than the gap without."], "caution": "Some of these results are doubtful; see the notes after them.", "values": {"host_band_gap_eV": 0.94, "stable_charges": [0, -1], "transition_levels": [{"charges": "0/-1", "above_valence_band_eV": 0.03, "below_conduction_band_eV": 0.91, "kind": "shallow acceptor"}]}, "structure": {"cell": {"a": 4.141, "c": 17.755}, "sites": [["Cu", "2a", 0, 0, 0], ["Ga", "4e", 0, 0, 0.3266], ["As", "2c", 0, 0.5, 0.25], ["Te", "4f", 0, 0.5, 0.582]], "relaxed_in": "r²SCAN+rVV10", "starting_structure": "a calculated one, made by putting other elements into a structure from the Materials Project or the Crystallography Open Database and relaxing it with the learned potential PET-OMat"}, "ground_state": {"method": "r²SCAN+rVV10", "program": "our DFT code", "energy_above_hull_meV_per_atom": 17, "magnetic_order": "none"}, "notes_on_the_results": {"notes": ["VASP then ran HSE06 on two of the defect's structures and on the perfect cell, with the atoms held. Those are the states that were stable in r²SCAN or might become so, and the hybrid hasn't tested any other charge. The valence-band top is the perfect cell's highest level, moved by r²SCAN's step from its k-point to the true top, and the gap of 0.9 eV is HSE06's by our DFT code. These values leave out spin–orbit coupling, which narrows the ground state's gap by 0.15 eV.", "As the Fermi level rises through the gap, the defect's charge goes from 0 to −1. (0/−1) is shallow: no deeper state of its hole was found, and a hydrogen-like model with a calculated band mass of 0.39 free-electron masses binds it by roughly 0.034 eV. No positive state was found to be stable in the gap.", "Counting from the valence-band top, the study from r²SCAN+rVV10's energies, in the same gap, has (0/−1) shallow, about 0.034 eV from the valence-band top by a hydrogen-like model.", "At a charge of −1, it has 4 Ga at 2.06 Å, where As had 4 Ga at 2.48 Å.", "In HSE06 some of the charge is in a band at a charge of 0, so that state is left out.", "These further numbers aren't settled. A state at a charge of 0 isn't counted, since some of the charge is in a band. If it is counted, then by HSE06's own states, at 0 and −1, (0/−1) lies 0.04 eV above the valence-band top. The energy of so spread a hole depends on the cell. At its one k-point, the perfect crystal's highest filled level lies 0.18 eV below the valence-band top, and the hole gains up to 0.10 eV by exchange with itself."]}, "run_times": {"this_property": ["Our DFT code, r²SCAN single point, 2 runs (6 atoms): 8 s (64 k-points) and 9 s (243 k-points) on 4 vCPUs (AMD EPYC).", "Our DFT code, r²SCAN single point with band energies, 3 runs (6 atoms): from 9 s (147 k-points, bands at 4 k-points) to 16 s (144 k-points, bands at 87 k-points) on 4 vCPUs (AMD EPYC), summing to 38 s.", "Our DFT code, HSE06 single point with band energies (6 atoms, 147 k-points, bands at 4 k-points): 87 s on 16 vCPUs (AMD EPYC).", "Our DFT code, HSE06 single point (6 atoms, 147 k-points): 37 s on 16 vCPUs (AMD EPYC).", "Our DFT code, r²SCAN DFPT permittivity and Born charges with their ground state (6 atoms, 64 k-points): 4.2 min on 4 vCPUs (AMD EPYC).", "Our DFT code, r²SCAN DFPT Γ-point phonons with their ground state (6 atoms, 64 k-points): 18 min on 4 vCPUs (AMD EPYC).", "pydefect, finite-size charge corrections, 8 runs: 2 to 3 s each on 4 vCPUs, summing to 19 s.", "Its runs, timed or not, include those on the perfect crystal, and the semilocal search for the defect's structures."]}}